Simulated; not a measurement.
{"formula": "Co4CuAl12", "space_group": "C2/m", "property": "relaxed structure and formation energy", "method": {"name": "r²SCAN", "program": "dft", "known_error": "On alloys and other crystals with few anions or none in our tests, it missed measured formation enthalpies by 0.05 eV per atom and volumes by 1.5% on average. Its competing phases and elements may have used any of our builds. Put on one zero, their energies agreed within 0.13 meV per atom in nine of ten, but about one magnetic run in fifty ended in another state."}, "notes": ["A learned potential took the relaxation's first steps, and DFT finished it. No distortion of lower symmetry was looked for, except any that an order of spins or orbitals brings, so the crystal may be unstable against one.", "The hull is built from a list of measured and predicted phases of these elements, in the same method. Most of those were relaxed by a learned potential and then loosely by DFT, which in a few left the potential's cell as it was.", "In our tests the cohesive energies of 22 transition metals missed by 0.4 eV per atom on average, and a compound carries its elements' errors in proportion.", "The states at the Fermi level are averaged over about 0.1 eV.", "A label such as Co1 counts that element's sites, in the structure's order.", "The formation energy is relative to ferromagnetic fcc Co (lower in r²SCAN than its usual form), fcc Cu and fcc Al.", "Our list of phases has no other structure of this formula, so none was compared.", "The relaxed crystal is itself among the listed phases, one from the Materials Project.", "r²SCAN puts the magnetic metals Cr, Fe and Co too low in energy beside many of their compounds, so one that has been made can seem unstable, most of all where that element is among its competing phases. In our tests, the formation energies of CoSb, Co₂P, Zr₂Co, HfCo₂, FeGe, FeSi and Cr₃Si lay about 0.1 to 0.2 eV per atom above measured ones, but those of Pt's alloys with Cr or Fe (CrPt₃, FePt, FePt₃ and Fe₃Pt) lay about as far below."], "structure": {"cell": {"a": 15.128, "b": 7.952, "c": 12.267, "beta": 108.17}, "sites": [["Co", "4i", 0.1004, 0, 0.5178], ["Co", "4i", 0.1028, 0, 0.8691], ["Co", "4i", 0.4078, 0, 0.5044], ["Co", "4i", 0.4132, 0, 0.1098], ["Co", "8j", 0.1823, 0.2818, 0.22], ["Cu", "2a", 0, 0, 0], ["Cu", "4i", 0.4114, 0, 0.7136], ["Al", "4h", 0, 0.2493, 0.5], ["Al", "4i", 0.02, 0, 0.6683], ["Al", "4i", 0.1619, 0, 0.2171], ["Al", "4i", 0.199, 0, 0.7304], ["Al", "4i", 0.2621, 0, 0.5425], ["Al", "4i", 0.2648, 0, 0.9639], ["Al", "4i", 0.4248, 0, 0.9124], ["Al", "4i", 0.4435, 0, 0.3248], ["Al", "8j", 0.0081, 0.2344, 0.173], ["Al", "8j", 0.129, 0.223, 0.3896], ["Al", "8j", 0.1306, 0.2085, 0.021], ["Al", "8j", 0.1796, 0.2841, 0.8376], ["Al", "8j", 0.1858, 0.2868, 0.6141]], "relaxed_in": "r²SCAN", "before_relaxation": {"source": "a calculated one from the Materials Project", "space_group": "C2/m", "cell": {"a": 15.114, "b": 7.944, "c": 12.252, "beta": 108.2}, "sites": [["Co", "4i", 0.1005, 0, 0.5178], ["Co", "4i", 0.1028, 0, 0.869], ["Co", "4i", 0.408, 0, 0.5045], ["Co", "4i", 0.4133, 0, 0.11], ["Co", "8j", 0.1824, 0.2819, 0.2202], ["Cu", "2a", 0, 0, 0], ["Cu", "4i", 0.4121, 0, 0.7143], ["Al", "4h", 0, 0.2492, 0.5], ["Al", "4i", 0.0199, 0, 0.6683], ["Al", "4i", 0.1626, 0, 0.2176], ["Al", "4i", 0.199, 0, 0.7304], ["Al", "4i", 0.2623, 0, 0.5429], ["Al", "4i", 0.2648, 0, 0.964], ["Al", "4i", 0.4246, 0, 0.9125], ["Al", "4i", 0.4431, 0, 0.3247], ["Al", "8j", 0.0083, 0.234, 0.1726], ["Al", "8j", 0.129, 0.2231, 0.3895], ["Al", "8j", 0.1308, 0.2081, 0.0213], ["Al", "8j", 0.1793, 0.2839, 0.8375], ["Al", "8j", 0.1857, 0.2866, 0.614]]}}, "values": {"formation_energy_eV_per_atom": -0.371, "energy_above_hull_meV_per_atom": 2, "cohesive_energy_eV_per_atom": 4.25, "band_gap_eV": 0.0, "states_at_fermi_level_per_eV_per_atom": 0.24, "unenhanced_sommerfeld_coefficient_mJ_per_K2_per_mol_of_atoms": 0.56, "density_g_per_cm3": 4.43, "volume_Å3_per_atom": 13.75, "magnetic_order": "none", "dimensions_of_bonding": 3, "is_polar": false, "nearest_neighbours_Å": {"Co–Al": 2.26, "Cu–Al": 2.38}, "neighbours": {"Co1": "10 Al at 2.37 to 2.70 Å", "Co2": "9 Al at 2.36 to 2.62 Å and 1 Cu at 2.56 Å", "Co3": "9 Al at 2.39 to 2.70 Å, 1 Cu at 2.55 Å and 1 Co at 2.82 Å", "Co4": "10 Al at 2.40 to 2.78 Å and 1 Cu at 2.85 Å", "Co5": "8 Al at 2.26 to 2.58 Å and 1 Cu at 2.53 Å", "Cu1": "10 Al (4 at 2.53, 4 at 2.80 and 2 at 3.00 Å) and 2 Co at 2.56 Å [cuboctahedron]", "Cu2": "7 Al at 2.38 to 2.61 Å and 4 Co (2 at 2.53, 1 at 2.55 and 1 at 2.85 Å)", "Al1": "4 Co (2 at 2.44 and 2 at 2.47 Å) and 8 Al at 2.71 to 2.86 Å", "Al2": "3 Co (1 at 2.39, 1 at 2.44 and 1 at 2.51 Å) and 7 Al at 2.57 to 2.82 Å", "Al3": "2 Co at 2.26 Å (165° apart), 8 Al at 2.84 to 3.08 Å and 1 Cu at 3.00 Å", "Al4": "4 Co (2 at 2.43, 1 at 2.56 and 1 at 2.57 Å) and 7 Al at 2.57 to 2.76 Å", "Al5": "2 Co at 2.37 and 2.39 Å, 1 Cu at 2.56 Å and 9 Al at 2.72 to 2.89 Å", "Al6": "2 Co at 2.36 and 2.40 Å (163° apart) and 10 Al at 2.69 to 2.88 Å", "Al7": "1 Cu at 2.38 Å, 4 Co (1 at 2.48, 1 at 2.55 and 2 at 2.58 Å) and 6 Al (1 at 2.60, 2 at 2.68 and 3 at 2.69 Å)", "Al8": "1 Cu at 2.38 Å, 3 Co (1 at 2.43, 1 at 2.53 and 1 at 2.55 Å) and 8 Al (2 at 2.84, 4 at 2.86 and 2 at 3.16 Å)", "Al9": "3 Co (1 at 2.45 and 2 at 2.54 Å), 2 Cu at 2.61 and 2.80 Å and 8 Al at 2.64 to 3.16 Å", "Al10": "3 Co (2 at 2.50 and 1 at 2.70 Å), 1 Cu at 2.52 Å and 8 Al at 2.66 to 2.92 Å", "Al11": "3 Co (1 at 2.39, 1 at 2.43 and 1 at 2.78 Å), 1 Cu at 2.53 Å and 8 Al at 2.64 to 3.02 Å", "Al12": "3 Co (1 at 2.43, 1 at 2.46 and 1 at 2.62 Å) and 8 Al at 2.65 to 2.88 Å", "Al13": "3 Co (1 at 2.39, 1 at 2.43 and 1 at 2.70 Å) and 9 Al at 2.66 to 3.08 Å"}, "lowest_mixture_of_other_formulas": [{"formula": "Co2Al5", "space_group": "P6_3/mmc", "share_of_atoms": 0.824, "formation_energy_eV_per_atom": -0.408, "structure_is_from": "the Materials Project"}, {"formula": "CuAl2", "space_group": "Fm-3m", "share_of_atoms": 0.176, "formation_energy_eV_per_atom": -0.211, "structure_is_from": "the Materials Project"}], "energy_above_that_mixture_meV_per_atom": 2}, "notes_on_the_results": {"notes": ["No lower state came from starting with parallel or opposed spins."]}, "run_times": {"relaxation_and_ground_state": ["The learned potential PET-OMat, first guess at the structure, which DFT may not use (51 atoms): 16 s on 4 vCPUs (AMD EPYC).", "r²SCAN single point, 13 runs: from 25 s (51 atoms, 144 k-points) to 3.5 min (102 atoms, 32 k-points, spin-polarised, light settings) on 16 vCPUs, summing to 19 min.", "r²SCAN relaxation (51 atoms, 72 k-points, 5 steps): 51 s on 16 vCPUs (Intel Xeon).", "r²SCAN single point with band energies (51 atoms, 72 k-points, bands at 112 k-points): 91 s on 16 vCPUs (Intel Xeon).", "Together these used 5.8 vCPU-hours."]}}